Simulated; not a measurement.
{"formula": "V2B3", "space_group": "Cmcm", "property": "dilute substitutional solute", "of": {"solute": "Ba", "on_the_site_of": "V"}, "method": {"name": "r²SCAN supercell, relaxed in a fixed cell and corrected for its strain", "program": "dft", "known_error": "In pure non-magnetic metals, plain r²SCAN missed 22 measured heats of solution by 0.13 eV on average and up to 0.5, 32 changes of volume by 0.6 Å³ and up to 3.8, with transition metals' the worst, and 18 bindings with a vacancy by 0.07 eV and up to 0.2, and all three heats at saturation were 0.3 to 0.7 eV too high; no compound was checked."}, "notes": ["One atom of Ba took the place of one of V in a supercell of 100 atoms that repeats every 9.4 Å, and the atoms were relaxed in the fixed cell. Each of two unlike sites was calculated.", "An element's sites are numbered in the order in which the structure lists them."], "values": {"replaces": "V", "site": ["V", "4c", 0, 0.7949, 0.25], "heat_of_solution_from_its_element_eV": 10.37, "chemical_potential_of_the_replaced_atom_for_that_heat_from_its_element_eV": -1.53, "heat_of_solution_at_saturation_eV": 11.52, "change_of_volume_Å3_per_solute_atom": 14.9}, "structure": {"cell": {"a": 3.022, "b": 18.337, "c": 2.97}, "sites": [["V", "4c", 0, 0.0706, 0.25], ["V", "4c", 0, 0.7949, 0.25], ["B", "4c", 0, 0.3823, 0.25], ["B", "4c", 0, 0.4764, 0.25], ["B", "4c", 0, 0.669, 0.25]], "relaxed_in": "r²SCAN", "starting_structure": "a measured one from the Crystallography Open Database"}, "ground_state": {"method": "r²SCAN", "program": "dft", "energy_above_hull_meV_per_atom": 2, "magnetic_order": "none"}, "notes_on_the_results": {"notes": ["Its heat of solution on V2 is 10.37 eV, counted from bcc Ba (space group Im-3m). That is for the growth of the host that favours the solute most, with a chemical potential, counted from the element at 0 K, of −1.53 eV for V, in equilibrium with solid VB₂ from the Materials Project and solid V₃B₄ from our own calculations. The heat would be 11.82 eV on V1. At saturation the heat on V2 is 11.52 eV, with chemical potentials, counted from the elements at 0 K, of −1.14 eV for Ba and −1.53 eV for V, in equilibrium with solid VB₂ from the Materials Project, solid V₃B₄ from our own calculations and solid BaB₆ from the Materials Project. That heat depends on how stable solid V₃B₄ really is, for which only a predicted structure was used. The higher the heat at saturation, the less dissolves there. The other elements' sites weren't calculated, and may be cheaper.", "With the Ba on V2, relaxing moves the nearest atoms: 7 B by 0.06 to 0.41 Å outwards. The Ba ends 0.38 Å off the site, and as nearest neighbours has 7 B at 2.34 to 2.55 Å and 4 V at 2.52 Å. By the cell's stress and the host's bulk modulus, each atom of Ba would swell the crystal by 14.9 Å³, or 181% of a mean atom's volume. For the fixed cell's strain, 0.16 eV has been taken off its energy there. For a large misfit, larger cells changed the heats by up to 0.2 eV in our three tests, and may change them by more. This state has no moments, and no run started with one on the solute.", "On V1 the Ba would change the volume by +21.6 Å³, and has 12 B at 2.45 to 2.53 Å and 2 V at 2.93 Å.", "No site between the atoms was calculated. Each cell was relaxed again after the Ba had been pushed 0.3 Å off its place, so that no symmetry could hold it. That gained no more than 0.02 eV. A lower form may still have been missed. Zero-point motion and the entropy of vibrations are left out."]}, "run_times": {"this_property": ["Choice of a supercell: 3 s on 16 vCPUs (AMD EPYC).", "r²SCAN single point, 7 runs: from 25 s (10 atoms, 1,800 k-points) to 5.3 min (100 atoms, 180 k-points) on 16 vCPUs (AMD EPYC), summing to 15 min.", "r²SCAN relaxation in a fixed cell, 6 runs (100 atoms, 18 k-points): from 50 s (4 steps) to 87 s (7 steps) on 16 vCPUs, summing to 6.9 min.", "Together these used 5.7 vCPU-hours.", "Its runs, timed or not, include those on the perfect crystal, but not any shared ones behind its elements' energies and its competing phases."]}}